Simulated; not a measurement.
{"material": "amorphous Si₆₈B₁₇La₁₅ oxide", "nominal_atomic_percent": {"B": 5.99, "La": 5.28, "O": 64.79, "Si": 23.94}, "how_its_cells_were_made": "The learned potential PET-MAD-S 1.6 cooled 6 melts of about 100 atoms (starting temperature 4200 to 4400 K) at 120 K/ps, with its pressure corrected to DFT's, to 45% of their starting temperature, and then to 300 K in a few ps. VASP, in r²SCAN+rVV10 without spin, then relaxed each glass's atoms and volume at 0 K. Springs kept the hot anions from pairing. So fast a quench leaves more disorder than a real glass has, and the composition may really crystallise or unmix.", "cells": 6, "density": {"method": "The volume that VASP's r²SCAN+rVV10 gave after the learned potential's quench.", "known_error": "It was 4% from the measured density (root mean square) in 45 oxide glasses and dense films.", "g_per_cm3": 2.87}, "thermal_conductivity": {"method": "Calculated by the harmonic theory of Allen and Feldman, in r²SCAN+rVV10 without spin, by our plane-wave PAW DFT code. That relaxed each cell's atoms again at its volume, to 0.003 eV/Å, and found its force constants by perturbation theory, at 500 eV and Γ. They were interpolated to 4×4×4 wavevectors, with the long-ranged forces of the Born charges. A mode's diffusivity sums its couplings to the others by the heat flux, and we gave that sum's delta function a Gaussian's standard deviation of 1.4 to 1.5 meV, which is four spacings of the lower half of the modes. The modes have Bose–Einstein statistics, and the structure is frozen at every temperature. Anharmonicity, the long free paths of sound waves, any electrons' heat and a film's interfaces are left out.", "known_error": "It usually reads low, and it failed its check on films. For about 55 bulk oxide glasses at room temperature, it gave a median 0.8 of the measured value, and 0.65 to 1.1 for eight in ten. About a quarter of those were measured as diffusivities, which we multiplied by our own heat capacities. For 19 oxide and nitride films the median was 0.8 too, but that range was 0.5 to 1.6, and it predicted the changes between one laboratory's films no better than assuming none. In–Zn and In–Ga–Zn oxides read 0.45 to 0.75, and no oxide of Hf or Zr could be checked. Other temperatures are nearly unchecked, and the cold values can be much lower still, as Si₃N₄'s was at 100 K.", "numerical_tests": "In tests on three to fourteen oxide cells each, other k-points, a higher cutoff or HSE06 moved the value at 300 K by under 2%. Twice the atoms moved Al₂O₃'s by 2%, and SiO₂'s by −1 ± 8%. VASP's force constants, with our own sum, agreed within 3% in two cells.", "cautions": ["Some of these results are doubtful; see the notes after them."], "at_300_k_w_per_m_k": 0.683, "its_standard_error_over_the_cells": 0.02, "by_cell_at_300_k_w_per_m_k": {"1": 0.637, "2": 0.743, "3": 0.713, "4": 0.67, "5": 0.677, "6": 0.658}, "thermal_diffusivity_at_300_k_mm2_per_s": 0.395, "by_temperature_w_per_m_k": {"100 K": 0.362, "150 K": 0.485, "200 K": 0.571, "250 K": 0.635, "300 K": 0.683, "400 K": 0.751, "500 K": 0.795, "600 K": 0.825}, "notes_on_the_results": {"cautions": ["In cell 6, some interpolated modes away from Γ are imaginary, and are left out."]}}, "minimum_thermal_conductivity": {"method": "Cahill and Pohl's formula, for comparison, with the speeds of sound from Voigt's averages of VASP's r²SCAN+rVV10 elastic constants. For those a learned potential proposed how the ions follow a strain.", "known_error": "For about 75 oxides and nitrides, the value at 300 K was a median 1.0 times the measured one, and 0.7 to 1.6 for eight in ten. Such cells' Young's moduli average about a fifth under the measured ones, so the speeds are probably a tenth low.", "longitudinal_and_transverse_speeds_km_per_s": [4.51, 2.75], "at_300_k_w_per_m_k": 0.86, "at_high_temperature_w_per_m_k": 0.94}, "thermodynamics": {"method": "Our harmonic sums over the same r²SCAN+rVV10 modes of our DFT code, at constant volume.", "known_error": "They weren't checked against measurements. They leave out anharmonicity, expansion, the glass transition and the configurational entropy.", "heat_capacity_j_per_g_k": {"100 K": 0.241, "150 K": 0.358, "200 K": 0.455, "250 K": 0.537, "300 K": 0.605, "400 K": 0.71, "500 K": 0.783, "600 K": 0.834}, "vibrational_entropy_at_300_k_j_per_k_and_mole_of_atoms": 15.8, "zero_point_energy_mev_per_atom": 101.0}, "vibrations": {"method": "Our sums over the same harmonic r²SCAN+rVV10 modes and Allen–Feldman diffusivities of our DFT code, with the cells pooled. A participation ratio is 1 where all atoms share a mode's energy equally.", "known_error": "They weren't checked against measurements. In four cells of various glasses, VASP's wavenumbers agreed within about 5 cm⁻¹ (root mean square). So small a cell describes the lowest band poorly, and overstates a localised mode's participation ratio.", "columns": ["per cent of the modes", "their mean diffusivity in mm²/s", "per cent of the conductivity at 300 K", "their mean participation ratio at Γ", "per cent of the infrared intensity at Γ, by the Born charges of every cell"], "by_wavenumber_per_cm": {"0 to 100": [8.6, 0.668, 23.7, 0.27, 0.5], "100 to 200": [13.2, 0.514, 27.0, 0.4, 1.6], "200 to 300": [11.4, 0.392, 16.6, 0.43, 2.2], "300 to 400": [11.4, 0.351, 13.2, 0.43, 4.0], "400 to 500": [11.1, 0.296, 9.5, 0.41, 8.4], "500 to 600": [6.1, 0.192, 2.8, 0.32, 3.9], "600 to 700": [5.0, 0.205, 2.0, 0.26, 3.0], "700 to 800": [5.8, 0.237, 2.2, 0.28, 4.0], "800 to 900": [4.8, 0.122, 0.8, 0.17, 5.1], "900 to 1000": [4.5, 0.085, 0.3, 0.11, 12.6], "1000 to 1100": [7.8, 0.181, 1.0, 0.18, 26.8], "1100 to 1200": [5.8, 0.217, 0.7, 0.17, 11.6], "1200 to 1300": [1.8, 0.139, 0.1, 0.07, 4.9], "1300 to 1400": [1.2, 0.146, 0.0, 0.05, 5.6], "1400 to 1500": [1.4, 0.153, 0.0, 0.04, 5.8]}}, "dielectric_response": {"method": "Perturbation theory in r²SCAN+rVV10 by our DFT code, on a shifted 2×2×2 mesh, with the ions' part from the harmonic modes at Γ. One soft mode can dominate that part in a cell, so these are medians over every cell.", "known_error": "These weren't themselves checked against measurements. In 356 oxide cells both constants were a median 2% above those of a method in VASP, whose static constant erred by about 25% against measured oxides. That one was 1.6 to 1.8 times too high for five of nine films with much La or Zr, and only 0.4 to 0.6 of the four highest measured constants, those of Nb₂O₅, SrTa₂O₆, LaLuO₃ and a bismuth borate.", "electronic_dielectric_constant": 2.44, "static_dielectric_constant": 6.34, "mean_born_charges_e": {"B": 2.24, "La": 3.78, "O": -1.72, "Si": 3.26}}, "run_times": ["r²SCAN+rVV10 relaxation, perturbation theory with a field and Allen–Feldman sums in our DFT code, 6 runs (97 to 102 atoms): 350 to 501 s each on 16 vCPUs (AMD EPYC)."]}